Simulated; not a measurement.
{"formula": "BaMg2Ga6", "space_group": "Immm", "property": "optical response and colour of a metal", "method": {"name": "r²SCAN", "program": "dft", "known_error": "In our tests on 21 metals, its reflectance near 633 nm missed the measured one by 4 percentage points in the median, but by 19 to 28 in copper, TiN and AuAl₂, and in an earlier test by 38 in VN."}, "notes": ["The spectrum is that of independent particles, without local fields or spin–orbit coupling. The free electrons' damping isn't calculated, but taken as 0.1 eV. The transitions between bands are smeared by 0.1 eV, and their lifetimes, which would smooth peaks and dips, are left out.", "A reflectance is a flat surface's at normal incidence, and the colour is that of its mirror reflection in daylight. They and ε are means over polarisations. The film is free-standing and has that mean ε, and the sunlight is AM1.5G. The sphere is far smaller than the wavelength, and a value for a range is a mean over photon energy.", "The lowest plasmon is taken as the first energy at which ε₁ rises through zero with an ε₂ under 2, or under 5 if that zero is sharp. The strongest peak of energy loss can lie far higher. Over 8 eV ε₁ often grazes zero, so the plasmon can be many eV wide, and another zero could have counted. Its energy hasn't been tested against measurement."], "structure": {"cell": {"a": 4.333, "b": 7.648, "c": 11.961}, "sites": [["Ba", "2a", 0, 0, 0], ["Mg", "4j", 0.5, 0, 0.3764], ["Ga", "4h", 0, 0.1633, 0.5], ["Ga", "8l", 0, 0.2908, 0.3051]], "relaxed_in": "r²SCAN", "starting_structure": "a calculated one from the Alexandria database"}, "values": {"unscreened_plasma_energy_of_free_electrons_eV": 4.01, "least_unscreened_plasma_energy_over_polarisations_eV": 3.65, "polarisation_of_plasmon_and_onset": "along a", "lowest_plasmon_eV": 12.18, "interband_onset_eV": null, "reflectance_percent": {"450 nm": 62, "550 nm": 64, "633 nm": 61, "650 nm": 61}, "permittivity_at_633_nm": {"ε1": -0.88, "ε2": 33}, "interband_ε2": {"0.5 eV": 33, "0.75 eV": 29, "1 eV": 27, "1.25 eV": 26, "1.5 eV": 29, "2 eV": 31, "3 eV": 18, "5 eV": 4.9}, "plasmonic_quality_−ε1/ε2_at_633_nm": 0.03, "colour_CIELAB": {"L*": 83, "a*": -2, "b*": 1, "C*": 2}, "sunlight_absorbed_by_an_opaque_piece_percent": 40, "daylight_through_a_10_nm_film_percent": 14, "width_of_hyperbolic_range_eV": 0.0, "absorption_of_a_small_sphere_in_water_um2_per_um3": {"400 to 700 nm": 11, "700 to 1350 nm": 4.1}, "mean_interband_ε2_from_800_to_2500_nm": 27}, "ground_state": {"method": "r²SCAN", "program": "dft", "energy_above_hull_meV_per_atom": 53, "magnetic_order": "none"}, "notes_on_the_results": {"notes": ["The free electrons' plasma energy is 4.01 eV (4.4 along a, 3.6 along b and 3.9 along c). The plasmon is given for light polarised along a, where the crystal conducts best. That polarisation's ε₁ first rises through zero at 0.95 eV, but with an ε₂ of 19 that is too damped to count as a plasmon. The lowest zero that is sharp, or has little loss, is the plasmon at 12.18 eV.", "Up to 8 eV, the mean ε₂ of the transitions between bands has a local peak of 37 at 1.8 eV. For light polarised along a, the ε₂ of the transitions between bands is already over 1 at 0.3 eV, the lowest energy that is looked at, so no onset is given. A clear window, in which it stays under 1 just above the plasmon, is looked for only where the plasmon lies under 5 eV.", "At 633 nm, by axis, ε is 9.8 + 19i along a, −18 + 39i along b and 5.3 + 40i along c. Depending on the polarisation, it reflects 48% along a, 72% along b and 63% along c, a contrast of 24 points.", "The absorption of a small sphere of it in water has no strong, clear peak between 0.5 and 5 eV, but rises to 82 μm² per μm³ by 5 eV. The sphere's plasmon needs ε₁ near −3.5 and a small ε₂.", "From 1.78 eV to 2.45 eV, ε₁ is negative for one polarisation and positive for another, and that is the widest of several such stretches. But to count as hyperbolic it has to be larger in size than ε₂ in both, and no such range is 0.05 eV wide. Within that stretch it comes nearest at 2.12 eV, where ε is 14 + 22i along a, −16 + 27i along b and −2.8 + 38i along c."]}, "run_times": {"this_property": ["r²SCAN single point with independent-particle optics (9 atoms, 288 k-points, 72-point k-mesh for the optics, 117 bands, k·p interpolation between the k-points): 78 s on 4 vCPUs (AMD EPYC)."]}}